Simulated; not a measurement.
{"formula": "LaNi4P3", "space_group": "P4/mmm", "property": "Bader charges", "method": {"name": "r²SCAN, with Bader's analysis of the density", "program": "our DFT code", "known_error": "In our tests on over 100 crystals, our DFT code's and VASP's mean charges of an element differed by 0.01 e in the median, and by about 0.3 e at most, in perchlorates, where our DFT code's match a calculation with all the electrons."}, "notes": ["Sites are numbered by element in the order of the structure's list, and are given only where an element's atoms differ by 0.05 e or more.", "A Bader charge is not an oxidation state: in a salt it's usually smaller, and in an alloy it also counts how the atoms share the space.", "Our own script averages the atoms' charges, and gives any maximum of the density on a bond between two like atoms of a non-metal or metalloid to those atoms.", "Electrons between the atoms, as in an electride, count as an atom's unless the density has a maximum there."], "structure": {"cell": {"a": 3.754, "c": 8.285}, "sites": [["La", "1a", 0, 0, 0], ["Ni", "4i", 0, 0.5, 0.3454], ["P", "1b", 0, 0, 0.5], ["P", "2h", 0.5, 0.5, 0.2014]], "relaxed_in": "r²SCAN", "starting_structure": "a calculated one from the Alexandria database"}, "values": {"mean_charges_e": {"La": 1.57, "Ni": 0.15, "P": -0.72}, "charges_of_unlike_sites_e": {"P1": -0.4, "P2": -0.88}, "mean_basin_volumes_Å3": {"La": 20.9, "Ni": 11.2, "P": 17.0}}, "ground_state": {"method": "r²SCAN", "program": "our DFT code", "energy_above_hull_meV_per_atom": 57, "magnetic_order": "none"}, "run_times": {"this_property": ["Our DFT code, r²SCAN single point with Bader charges (8 atoms, 726 k-points): 23 s on 4 vCPUs (AMD EPYC)."]}}